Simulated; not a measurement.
{"formula": "Ca3IrAg", "space_group": "Fmmm", "property": "orbital make-up of the electronic states", "method": {"name": "r²SCAN, with Löwdin's projections of the states", "program": "our DFT code", "known_error": "In our tests on 61 crystals, our DFT code and VASP agreed within 0.05 eV on a centre and 1 point on a share nine times in ten, but another choice of orbitals often changes a share by 10 to 60% of itself, and typically moves a centre by 0.1 eV, or by 0.3 for an early metal's d and 0.7 for a metal's p."}, "notes": ["Our DFT code projects the states on free atoms' orbitals, made orthogonal by Löwdin's method, and our own script averages over energy, so counts and shares are approximate.", "A shell's centre is the mean energy of the middle 80% of its filled states, over all its element's atoms, and its marks are the means around their 10% and 90% points. Its count includes its share of the bonds, so a formally empty shell has one too.", "Energies are from the Fermi level, and states are counted down to −12 eV. A shell may have gaps between its marks, so its centre is a mean and needn't be a level. Weight in a distant band can pull a mark far out, and the centre too.", "Densities of states are of both spins, and are converged to about 5%, except beside narrow peaks and in dips. Those at the Fermi level are averaged over about 0.1 eV, so beside a steep edge they take in its tail.", "The empty d shell of Ca is projected on for the shares, and not for the counts.", "The d shell of Ca is wide enough to take in part of the neighbours' states, so its weight at the Fermi level can be too high.", "These states are calculated without spin–orbit coupling, which would split Ir 5d."], "caution": "Some of these results are doubtful; see the notes after them.", "values": {"filled_shells": {"Ir 5d": {"electrons_per_atom": 8.8, "centre_eV": -1.92, "lower_mark_eV": -2.6, "upper_mark_eV": -1.0}, "Ag 4d": {"electrons_per_atom": 9.9, "centre_eV": -4.84, "lower_mark_eV": -5.4, "upper_mark_eV": -4.3}}, "states_at_the_fermi_level_per_eV_per_atom": 0.43, "mean_states_per_eV_per_atom_in_ranges_from_the_fermi_level": {"−1.5 to 0 eV": 0.57, "−0.3 to 0 eV": 0.47, "0 to 0.3 eV": 0.42, "0 to 1.5 eV": 0.57}, "shares_at_the_fermi_level_percent": {"Ca 3d": 47, "Ir 5d": 9, "Ag 4d": 1, "the rest": 43}, "states_at_the_fermi_level_per_eV_per_atom_of_its_element": {"Ca 3d": 0.34, "Ir 5d": 0.19, "Ag 4d": 0.024}}, "structure": {"cell": {"a": 6.423, "b": 9.848, "c": 16.134}, "sites": [["Ca", "8i", 0, 0, 0.1974], ["Ca", "16m", 0, 0.1865, 0.3914], ["Ir", "8f", 0.25, 0.25, 0.25], ["Ag", "8g", 0.2063, 0, 0]], "relaxed_in": "r²SCAN", "starting_structure": "a calculated one from the Alexandria database"}, "ground_state": {"method": "r²SCAN", "program": "our DFT code", "energy_above_hull_meV_per_atom": 35, "magnetic_order": "none"}, "notes_on_the_results": {"notes": ["Within 1.5 eV of the Fermi level the density of states, per eV and atom and averaged over about 0.1 eV, is highest (0.90) at the upper end of that range. Within 1.5 eV of the Fermi level it is lowest (0.42) at +0.15 eV.", "The rest of the states lies in shells that aren't named, such as most elements' outer s, or in no orbital, as between the atoms. At the Fermi level it is so large that the named shells are a poor description. Most metals' empty p shells aren't projected on, so their neighbours' counts and shares take in part of that weight."]}, "run_times": {"this_property": ["Our DFT code, r²SCAN single point with density of states, 2 runs (10 atoms, 7×7×7 k-mesh, 13×13×13 k-mesh for the density of states): 35 to 42 s each on 16 vCPUs (AMD EPYC).", "Of these, the runs added for the analysis of the shells (methods run: r²SCAN) used 9.3 vCPU-minutes.", "Of these, the runs added for the analysis of the Fermi level (methods run: r²SCAN) used 11 vCPU-minutes.", "A calculation may also rest on runs that weren't added for it."]}}